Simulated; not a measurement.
{"film": "amorphous Y₂O₃", "guest": "Hf", "charge": "+4", "method": "Plane-wave PAW DFT in our DFT code, at Γ, in fixed periodic cells with one added atom of the guest. Many starts were proposed by a learned potential, and r²SCAN found every structure here, with a cutoff of 330 eV, coarse grids and a held total spin. Energies are single points at those structures, with a free spin and the program's search for lower electronic states, in r²SCAN, r²SCAN+rVV10 and PBEsol at 570 eV, and in HSE06 and DD-PBE0 at 510 eV. (The cutoffs are smooth, and the program's warnings quote their upper ends, 10% higher.) Another method may prefer another site, spin or path than r²SCAN's. DD-PBE0 is PBE0 with 1/ε∞ of exact exchange, here 0.26. A full shell with a wide gap was tested for a magnetic state only in r²SCAN. There is no spin–orbit coupling, and no thermal or zero-point term. A cell's highest filled and lowest empty Kohn–Sham levels are given where they lie at the guest, shifted for its images, which can put them outside the gap.", "cells": "The film is modelled by 6 periodic cells, with no surface, which were chosen from 12 for a low energy and a wide gap. First the learned potential PET-MAD-S 1.6 quenched them from the melt at a median rate of about 600 K/ps, with springs to keep hot anions from pairing. r²SCAN, in an earlier build of our DFT code, then aged each by keeping whichever of over 100 local disturbances lowered it, and r²SCAN+rVV10 relaxed it to zero stress. This record uses 1 of them. Cell 1 is left out, as its film partly crystallised during the searches.", "check_against_measurements": "This film and charge haven't been checked. In the method's main check, which it missed, singly charged ions' barriers in SiO₂ and As₂Se₃ were about a quarter too low. Six looser comparisons were from 56% too low to 31% too high, and four disputed or doubtful measurements were missed by factors of 2 to 9.", "known_errors": "Cells' barriers scatter by a median 21% of their mean. A missed chain leaves a barrier too high, and a missed site too low. Searched twice as hard from another seed, 11 barriers under 2.8 eV moved by a mean of 7% (37% at worst). Higher ones are usually too high: 11 moved by a mean of 12% (39% at worst), mostly downwards. The RPA, at r²SCAN's structures, differed from 113 full shells' barriers by a mean of 4%, and VASP's r²SCAN from 14 barriers by 1%. In cells four times as large, 9 barriers at charge +1 moved by a mean of 1.4%, and 3 other saddles weren't found again. Real films have rarer and deeper traps, and other defects, than a few small cells do.", "film_alone": {"atoms_in_a_cell": {"O": 63, "Y": 42}, "density_g_per_cm3": 5.19, "r²SCAN_permittivity_at_Γ_as_a_median_of_three_cells": {"static": 17.87, "optical": 3.85}, "gap_at_Γ_eV": {"r²SCAN": 4.22, "r²SCAN+rVV10": 4.15, "PBEsol": 3.64, "HSE06": 5.21, "DD-PBE0": 6.03}}, "definitions": "A cell's barrier is the highest top on the lowest chain of hops found that takes the guest from its lowest site to a site at least 10 Å away, and counts from the lowest site. The search, in r²SCAN, pulled the guest from the low sites in many directions, ran elastic bands between some of them, converged the saddles that mattered, and relaxed to both sides of each. The other methods were run only at the first site and r²SCAN's one or two highest tops, so they can miss their own highest. It's that atom's own barrier, with no field and no other defect. The charge is the whole cell's, and the barrier has no correction for its images. The film's strain energy is that of its atoms as they stand, with the guest taken away, over the untouched film. Its lasting change compares the last site with the first, each emptied and relaxed. Two of the film's atoms count as bonded up to 0.33 Å over their covalent radii's sum, unless both are Si, Ge, B or P and they share two or more N, O or C neighbours. A bond is listed as broken or made only if their distance also changes by over 0.5 Å, and a metal's contacts with metals, Si or Ge aren't listed.", "this_charge's_mean_energy_over_the_stablest_at_mid-gap_eV": {"r²SCAN": 0.0, "HSE06": 0.0}, "mean_barrier_eV": {"r²SCAN": 3.62, "r²SCAN+rVV10": 3.63, "PBEsol": 3.33, "HSE06": 3.65, "DD-PBE0": 3.68}, "methods_spread_percent_of_r²SCAN's": 10, "rates": {"about": "log₁₀ of the rate a second of such a move, from each method's mean barrier, with an assumed prefactor of 10¹³ a second, no field, and the film and the charge unchanged. An error of 0.2 eV is 1.5 powers of ten at 400 °C.", "100 °C": {"r²SCAN": -35.9, "r²SCAN+rVV10": -36.0, "PBEsol": -32.0, "HSE06": -36.3, "DD-PBE0": -36.7, "r²SCAN's_slowest_and_fastest_cells": [-35.8, -35.8]}, "400 °C": {"r²SCAN": -14.1, "r²SCAN+rVV10": -14.2, "PBEsol": -11.9, "HSE06": -14.3, "DD-PBE0": -14.6, "r²SCAN's_slowest_and_fastest_cells": [-14.1, -14.1]}}, "by_cell": {"cell 2": {"search": "6 paths that a learned potential proposed, 268 pulls and 22 bands met 239 sites and 42 converged saddles, in 21,749 force calls, of which the last 1,194 gained little or nothing.", "barrier_eV": {"r²SCAN": 3.62, "r²SCAN+rVV10": 3.63, "PBEsol": 3.33, "HSE06": 3.65, "DD-PBE0": 3.68}, "r²SCAN": {"lowest_site": {"film's_bonds_changed": {"broken": {"Y–O": 16}, "made": {"Y–O": 16}}, "neighbours_Å": "O 2.01, O 2.07, O 2.08, O 2.09, O 2.18, O 2.20", "guest's_Bader_charge_e": 2.65, "cell's_moment_μB": 0, "film's_strain_energy_eV": 10.16, "atoms_within_3.6_Å_of_the_guest_xyz": "O -0.23 -0.05 2.00; O -1.08 -1.75 -0.25; O 0.94 -0.63 -1.75; O -1.76 0.82 -0.78; O 1.99 -0.52 0.71; O 0.90 1.91 -0.64; Y 2.67 -1.95 -0.90; Y 3.01 1.44 0.78; Y -0.28 -2.37 -2.46; Y 2.12 1.17 -2.49; Y 1.50 -1.20 2.90; Y -1.01 2.54 -2.16; Y -3.17 -1.10 -1.02; O 1.56 2.37 2.17"}, "highest_top": {"distance_from_the_lowest_site_Å": 8.2, "film's_bonds_changed_since_then": {"broken": {"Y–O": 20}, "made": {"Y–O": 15}}, "neighbours_Å": "O 2.00, O 2.02, O 2.03, O 2.15, O 2.18, O 2.68", "guest's_Bader_charge_e": 2.6, "cell's_moment_μB": 0, "film's_strain_energy_eV": 11.4, "atoms_within_3.6_Å_of_the_guest_xyz": "O -1.27 1.01 1.17; O 1.30 -0.14 1.53; O -1.19 -0.14 -1.64; O 1.51 -0.55 -1.42; O -1.14 -1.59 0.97; O 1.16 2.41 -0.19; Y -0.46 -0.46 2.91; Y -2.93 0.46 -0.40; Y 2.85 -1.21 0.20; Y 0.43 0.55 -3.10; Y 2.13 2.00 1.76; O -1.81 2.74 -1.04; O 1.62 -2.92 0.97"}, "hops": [{"neighbours_at_the_top_Å": "O 1.96, O 2.01, O 2.02, O 2.12, O 2.27, O 2.87", "neighbours_there_Å": "O 1.96, O 2.00, O 2.04, O 2.08, O 2.09", "guest_moves_Å": 2.0, "film's_largest_move_Å": 1.5, "lesser_sites_passed": 5}, {"neighbours_at_the_top_Å": "O 1.99, O 2.02, O 2.02, O 2.07, O 2.12, O 2.99", "neighbours_there_Å": "O 1.97, O 1.98, O 2.02, O 2.03, O 2.08", "guest_moves_Å": 3.4, "film's_largest_move_Å": 2.7, "lesser_sites_passed": 7}, {"top_is": "the highest point of a pull or a band, as no saddle converged", "neighbours_at_the_top_Å": "O 1.98, O 2.05, O 2.06, O 2.09, O 2.09, O 2.65", "neighbours_there_Å": "O 1.98, O 1.98, O 2.03, O 2.03, O 2.08", "guest_moves_Å": 0.0, "film's_largest_move_Å": 0.5, "lesser_sites_passed": 1}, {"neighbours_at_the_top_Å": "O 1.95, O 2.00, O 2.02, O 2.18, O 2.20, O 2.46", "neighbours_there_Å": "O 2.01, O 2.06, O 2.07, O 2.13, O 2.15, O 2.18", "guest_moves_Å": 3.5, "film's_largest_move_Å": 2.5, "lesser_sites_passed": 4}, {"neighbours_at_the_top_Å": "O 2.00, O 2.02, O 2.03, O 2.15, O 2.18, O 2.68", "neighbours_there_Å": "O 2.02, O 2.05, O 2.09, O 2.10, O 2.11, O 2.25", "guest_moves_Å": 3.2, "film's_largest_move_Å": 1.6, "lesser_sites_passed": 2}, {"neighbours_at_the_top_Å": "O 1.98, O 1.99, O 2.03, O 2.05, O 2.08", "neighbours_there_Å": "O 1.96, O 1.98, O 1.99, O 2.03, O 2.20", "guest_moves_Å": 1.2, "film's_largest_move_Å": 2.2, "lesser_sites_passed": 1}], "film's_bonds_changed_at_the_end": {"broken": {"Y–O": 25}, "made": {"Y–O": 21}}, "lasting_change_in_the_film_eV": 1.82}}}, "doubts": ["Some of these results are doubtful; see the notes after them."], "notes_on_the_results": {"doubts": ["In cell 2 the guest leaves the film damaged, so a lower way probably exists, which may be a collective one.", "The search in cell 2 was still finding lower chains or sites near its end."]}, "run_times": ["further relaxations at one charge, in r²SCAN at the searches' cutoff, in our DFT code (106 atoms): 72 s on one H100.", "a stretch of the search for hops, in r²SCAN at the searches' cutoff, in our DFT code, 3 runs (106 atoms): 371 to 1,170 s each on one H100.", "searches for saddles and their ends with a learned potential, and not DFT, 2 runs (106 atoms): 763 to 850 s each on one shared H100.", "saddles from proposed paths, in r²SCAN at the searches' cutoff, in our DFT code (106 atoms): 125 s on one H100.", "bands that could complete a lower chain, in r²SCAN at the searches' cutoff, in our DFT code (106 atoms): 32 s on one H100.", "single points in r²SCAN, with the search for lower states, in our DFT code, 4 runs (105 to 106 atoms): 339 to 823 s each on 8 vCPUs (AMD EPYC 9755).", "single points in r²SCAN, then r²SCAN+rVV10, then PBEsol, with the search for lower states, in our DFT code, 3 runs (106 atoms): 146 to 250 s each on 8 vCPUs (AMD EPYC 9755).", "single points in HSE06, then DD-PBE0, with the search for lower states, in our DFT code, 3 runs (106 atoms): 17 to 22 s each on one H100.", "relaxations of the film with the guest taken out, in r²SCAN at the searches' cutoff, in our DFT code (105 atoms): 623 s on 4 vCPUs (AMD EPYC 9755)."]}